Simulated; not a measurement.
{"formula": "CaMg9Rh2", "space_group": "I4_1/amd", "property": "Bader charges", "method": {"name": "r²SCAN, with Bader's analysis of the density", "program": "our DFT code", "known_error": "In our tests on over 100 crystals, our DFT code's and VASP's mean charges of an element differed by 0.01 e in the median, and by about 0.3 e at most, in perchlorates, where our DFT code's match a calculation with all the electrons."}, "notes": ["Sites are numbered by element in the order of the structure's list, and are given only where an element's atoms differ by 0.05 e or more.", "A Bader charge is not an oxidation state: in a salt it's usually smaller, and in an alloy it also counts how the atoms share the space.", "Our own script averages the atoms' charges, and gives any maximum of the density on a bond between two like atoms of a non-metal or metalloid to those atoms.", "Electrons between the atoms, as in an electride, count as an atom's unless the density has a maximum there."], "values": {"mean_charges_e": {"Ca": 1.37, "Mg": 0.99, "Rh": -5.14}, "charges_of_unlike_sites_e": {"Mg1": 1.42, "Mg2": 0.94}, "mean_basin_volumes_Å3": {"Ca": 17.8, "Mg": 12.7, "Rh": 61.1}}, "structure": {"origin_choice": 2, "cell": {"a": 11.591, "c": 7.571}, "sites": [["Ca", "4a", 0, 0.75, 0.125], ["Mg", "4b", 0, 0.25, 0.375], ["Mg", "32i", 0.1227, 0.0528, 0.1958], ["Rh", "8d", 0, 0, 0.5]], "relaxed_in": "r²SCAN", "starting_structure": "a calculated one from the Alexandria database"}, "ground_state": {"method": "r²SCAN", "program": "our DFT code", "energy_above_hull_meV_per_atom": 55, "magnetic_order": "none"}, "run_times": {"this_property": ["Our DFT code, r²SCAN single point with Bader charges (24 atoms, 180 k-points): 52 s on 16 vCPUs (Intel Xeon)."]}}